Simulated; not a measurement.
{"formula": "Cs2CeSnS4", "space_group": "P2/m", "property": "Bader charges", "method": {"name": "r²SCAN+rVV10, with Bader's analysis of the density", "program": "our DFT code", "known_error": "In our tests on over 100 crystals, our DFT code's and VASP's mean charges of an element differed by 0.01 e in the median, and by about 0.3 e at most, in perchlorates, where our DFT code's match a calculation with all the electrons."}, "notes": ["A Bader charge is not an oxidation state: in a salt it's usually smaller, and in an alloy it also counts how the atoms share the space.", "Our own script averages the atoms' charges, and gives any maximum of the density on a bond between two like atoms of a non-metal or metalloid to those atoms.", "The values leave out spin–orbit coupling.", "The remaining notes are on the crystal's structure and ground state.", "r²SCAN leaves the 4f electron of trivalent Ce at the Fermi level, which can make an insulator a metal. A partly filled 4f shell has several states in r²SCAN, and a calculation can end in one that is up to 0.1 eV per atom above the lowest.", "The ground state's two gaps alone don't show whether spin–orbit coupling has inverted the bands.", "With spin–orbit coupling a gap in r²SCAN+rVV10 is usually too narrow, unless the bands are inverted, so it needn't be nearer the real one than the gap without."], "caution": "The crystal's structure or ground state is in some doubt; see the notes after the results.", "values": {"mean_charges_e": {"Cs": 0.79, "Ce": 1.95, "Sn": 1.12, "S": -1.16}, "mean_basin_volumes_Å3": {"Cs": 36.5, "Ce": 19.2, "Sn": 22.7, "S": 31.6}}, "structure": {"cell": {"a": 7.314, "b": 4.178, "c": 8.239, "beta": 106.52}, "sites": [["Cs", "1a", 0, 0, 0], ["Cs", "1e", 0.5, 0.5, 0], ["Ce", "1f", 0, 0.5, 0.5], ["Sn", "1g", 0.5, 0, 0.5], ["S", "2m", 0.2178, 0, 0.6826], ["S", "2n", 0.2544, 0.5, 0.3166]], "relaxed_in": "r²SCAN+rVV10", "starting_structure": "a calculated one from the Alexandria database"}, "ground_state": {"method": "r²SCAN+rVV10", "program": "our DFT code", "energy_above_hull_meV_per_atom": 83, "magnetic_order": "none"}, "notes_on_the_results": {"notes": ["The remaining notes are on the crystal's structure and ground state.", "In r²SCAN+rVV10, a gap as narrow as this crystal's is often half the real one, or less.", "Its Ce comes out tetravalent, with no moment, which is doubtful in a compound without N, O, F or Cl: in our tests Ce was trivalent in all 30 such compounds that had a gap and a measured structure, though most of their formulas ask for that. So the real crystal, if it exists, may have moments on Ce, and then a narrower gap or none, whatever the method's usual error."]}, "run_times": {"this_property": ["Our DFT code, r²SCAN+rVV10 single point with Bader charges (8 atoms, 168 k-points): 65 s on 4 vCPUs (Intel Xeon)."]}}